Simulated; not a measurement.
{"title": "Selective deposition: the packing of a layer of FC₆H₄NH₂ [4-fluoroaniline] on methylated amorphous SiO₂ (a model of SiOCH), with 2.8 Si–CH₃ and 1.4 OH per nm²", "series": [{"series": "Selective deposition: a layer of FC₆H₄NH₂ [4-fluoroaniline] on each surface", "what_changes": "the surface"}, {"series": "Selective deposition: a layer of each inhibitor on methylated amorphous SiO₂ (a model of SiOCH), with 2.8 Si–CH₃ and 1.4 OH per nm²", "what_changes": "the inhibitor"}], "layer": "a layer of C₆H₅NF and H from FC₆H₄NH₂, held by N–Si bonds, in which each molecule has opened one of the face's own bonds", "equation": "FC₆H₄NH₂ → C₆H₅NF* + H*", "notation": "A star marks what is bound to the surface. The bonds to the face that are named or listed are only those of each molecule's largest fragment.", "method": {"slab": "The slab was cut from a glass that the learned potential PET-MAD-S 1.6 quenched from the melt, and that r²SCAN+rVV10 relaxed to zero stress. Its lower part is held, and the cut bonds there are capped with H or OH. That potential chose which silanols to condense, and CH₃ then took the place of four of the six OH that were left. One OH lies in the open, and the other is sheltered, on a Si that also bears a CH₃. r²SCAN+rVV10 relaxed that, and found none of a learned potential's annealed forms lower. For this record DFT relaxed all but the 34 held atoms of the slab's 109 (Si₂₉C₄H₂₀O₅₆), in a periodic cell of 12.05 by 12.04 Å at 91° (1.45 nm²) that is 30 Å high.", "dft": "Plane-wave PAW DFT, with a cutoff of 570 eV (around which the plane waves fade out), the Γ point alone, Gaussian smearing of 0.01 eV and a dipole correction. Each gas is one molecule in a box, at the same cutoff. Structures were converged on r²SCAN+rVV10's own forces, nearly always to 0.04 eV/Å, and to 0.1 unless a doubt says otherwise, by our optimiser, in which a learned potential only chooses the next point. Each energy is then a single point with a search for lower electronic states, magnetic ones included. The values in HSE06-D3(BJ), optB88-vdW, rev-vdW-DF2 and ωB97M-V are such single points on r²SCAN+rVV10's structures, and not those methods' own minima or saddles.", "form": "Its form is the product of a first reaction on the clean face: scission of its N–H bond. Each molecule adds across a bond of the face's, which opens. The first takes the best of those, which may be a strained one.", "search": "Molecules were added one at a time, from 477 starts in all, which the potential PET-MAD (PET-MAD-S 1.6, learned from r²SCAN without spin), with D3(BJ) added, relaxed and ranked. In that search each took the lowest site that was left, and the earlier ones kept theirs, though DFT may have preferred other sites at each coverage. The best were also annealed from 450 K with a second learned potential. At each listed coverage DFT took a few steps from the best few of each search, and relaxed the lowest. A lower packing may exist."}, "known_errors": ["This method's transition states missed our check against measurements: r²SCAN+rVV10 put 18 of 19, mostly of small molecules on silicon and metals, lower against the gas than experiments do, and was off by 0.38 eV on average (76% of their mean size, or 3.7 decades in a rate at 250 °C), and rev-vdW-DF2 by 0.30 eV (59%). A second check judged r²SCAN+rVV10's mean errors by pass marks that we fixed beforehand. Its measurements are mostly of small molecules, and its desorptions mostly of weakly bound ones, near 200 K. The 55 free-energy barriers to desorption from metals were 22% off, mostly too high, which passes, but is no better than guessing one value for all (rev-vdW-DF2 was 30% off, mostly too low, and misses). Without Au and Ag r²SCAN+rVV10's error is 32%, which would miss. The 31 on bare oxides and graphite were 18% off, which passes (rev-vdW-DF2 was 29% off, and misses). The 20 prefactors of desorption were 1.5 decades off, mostly too high, which only just passes, but is no better than guessing one value for all. The 16 free-energy barriers to a first reaction on metals were 26% off, mostly too low, which misses (rev-vdW-DF2 was 26% off, mostly too low, and misses). The 14 free-energy barriers to a layer's decomposition on metals were 51% off, mostly too high, which misses, and is no better than guessing one value for all (rev-vdW-DF2 was 50% off, and misses). The worst was four times too high, in a perfect layer that left its fragments no free site, and 3 more layers gave no value. The 10 chances that a precursor reacts at a collision were 4.2 decades off, too high in 8, which misses, and is no better than guessing one value for all (rev-vdW-DF2 was 4.0 decades off, too high in 8, and misses). About half of those references are our estimates from the dose that saturates a face, whereas the calculation is for its best site. The 12 chances that H₂ or CH₄ reacts at a collision with a metal were 1.6 decades off, too high in 12, which passes (rev-vdW-DF2 was 1.0 decades off, too high in 10, and passes). The 43 full layers' densities were 27% off, which misses. On metals the outcome was right for 42 of 43 molecules that react on heating, and 18 of 27 that leave whole, which misses. Another 5 of its slowest cases hadn't ended. No rate was checked for a precursor of Mo, Ru or Hf, on a native oxide, or for any precursor on a layer.", "Of 30 random early layers that were searched again, twice as hard and from another seed, 28 (nine on conductors) were compared in r²SCAN+rVV10, as the other two had since been given another form. The full layer's count changed in 10 (36%), by one molecule in seven and by two in three, so its density is rough. At the same coverage the mean energy of adding moved by 0.05 eV on average (4% of its mean size), either way. The first molecule's moved by over 0.1 eV in five, and by 0.69 eV (32%) at most.", "This is one patch of 1.5 nm² of one glass, whose sites differ from each other and from other patches'. It has strained small rings, and hollows about 5 Å deep. Its methyls are all on top, where a real low-k film also has them inside, and often pores.", "Every molecule takes one form, that of the first on the clean face, and counts only if it lies about as close to the face as that. Later reactions, such as further bonds to the face or cross-links, are left out, as are the barriers to adding each molecule. The cell holds a whole number of molecules, so the density comes in steps of 0.69 per nm². A real layer has disorder and gaps that so small a cell can't show.", "Energies are electronic ones, extrapolated to no smearing, with no zero-point, thermal or entropy terms and no spin–orbit coupling. They hold for this slab and coverage, and the slab's size wasn't varied for this case.", "These are calculated steps on ideal slabs, and no forecast of whether or where a film grows, even where the methods agree. A rule that we built on such steps called 22 of 50 published cases of selective deposition rightly (44%), where always saying “no selectivity” gets 25.", "The SiOCH slab may not be in its lowest form. "], "coverages": {"about": "An energy of adding is the equation's, for each molecule that was added since the row before, and is negative where that is favourable. Heights are those of each molecule's top atom above the clean face's four highest heavy atoms. The hidden share and the widest opening (a circle's diameter) are of the molecules' van der Waals spheres, seen from straight above. The spacing is the mean distance to the nearest molecule's foot. Charges are Bader's, for each molecule's largest fragment. All but the energies are r²SCAN+rVV10's.", "in_order": [{"molecules": 0, "per_nm2": 0.0, "protons_on_the_face": {"O–H": 2}, "dipole_e_Å": -0.13, "levels_from_the_vacuum_eV": {"highest_filled": -7.73, "lowest_empty": -1.43}}, {"molecules": 1, "per_nm2": 0.7, "bonds_to_the_face": {"N–Si": {"for_each_molecule": 1.0, "mean_Å": 1.72}}, "heights_Å": [4.0], "spacing_Å": 12.0, "hidden_share": 0.28, "widest_opening_Å": 9.5, "charge_e": -0.8, "protons_on_the_face": {"O–H": 3}, "dipole_e_Å": -0.2, "levels_from_the_vacuum_eV": {"highest_filled": -5.46, "lowest_empty": -1.61}}, {"molecules": 2, "per_nm2": 1.4, "bonds_to_the_face": {"N–Si": {"for_each_molecule": 1.0, "mean_Å": 1.72}}, "heights_Å": [2.4, 4.3], "spacing_Å": 4.2, "hidden_share": 0.47, "widest_opening_Å": 6.0, "charge_e": -0.79, "protons_on_the_face": {"O–H": 4}, "dipole_e_Å": -0.17, "levels_from_the_vacuum_eV": {"highest_filled": -5.41, "lowest_empty": -1.85}}, {"molecules": 3, "per_nm2": 2.1, "bonds_to_the_face": {"N–Si": {"for_each_molecule": 1.0, "mean_Å": 1.72}}, "heights_Å": [2.4, 4.2, 5.6], "spacing_Å": 4.6, "hidden_share": 0.64, "widest_opening_Å": 5.5, "charge_e": -0.8, "protons_on_the_face": {"O–H": 5}, "dipole_e_Å": -0.26, "levels_from_the_vacuum_eV": {"highest_filled": -5.56, "lowest_empty": -1.96}}, {"molecules": 4, "per_nm2": 2.8, "bonds_to_the_face": {"N–Si": {"for_each_molecule": 1.0, "mean_Å": 1.72}}, "heights_Å": [3.8, 4.2, 4.3, 5.9], "spacing_Å": 4.5, "hidden_share": 0.77, "charge_e": -0.8, "protons_on_the_face": {"O–H": 6}, "dipole_e_Å": -0.78, "levels_from_the_vacuum_eV": {"highest_filled": -5.86, "lowest_empty": -2.2}}, {"molecules": 5, "is": "the full layer", "bonds_to_the_face": {"N–Si": {"for_each_molecule": 1.0, "mean_Å": 1.72}}, "hydrogen_bonds": {"its N–H to the face's O": {"for_each_molecule": 0.2, "mean_Å": 1.92}}, "heights_Å": [2.0, 3.5, 5.1, 5.5, 6.4], "spacing_Å": 4.2, "hidden_share": 0.9, "widest_opening_Å": 2.2, "charge_e": -0.8, "protons_on_the_face": {"O–H": 7}, "dipole_e_Å": -0.95, "levels_from_the_vacuum_eV": {"highest_filled": -5.72, "lowest_empty": -2.4}}, {"molecules": 6, "per_nm2": 4.1, "is": "one more than the full layer", "bonds_to_the_face": {"N–Si": {"for_each_molecule": 1.0, "mean_Å": 1.72}}, "hydrogen_bonds": {"the face's O–H to its N": {"for_each_molecule": 0.2, "mean_Å": 1.73}, "its N–H to the face's O": {"for_each_molecule": 0.2, "mean_Å": 2.1}}, "heights_Å": [3.1, 4.2, 4.7, 5.9, 6.3, 6.5], "spacing_Å": 3.6, "hidden_share": 0.92, "widest_opening_Å": 2.4, "charge_e": -0.79, "protons_on_the_face": {"O–H": 8}, "dipole_e_Å": -1.1, "levels_from_the_vacuum_eV": {"highest_filled": -5.7, "lowest_empty": -2.6}}]}, "full_layer": {"criterion": "By our own criterion the layer is full once further molecules would each gain over 0.7 eV less than the first, on average. That includes 0.2 eV, as its first molecule lies deeper than in the separate calculation on the clean face. The rest is the least limit that we use.", "molecules": 5, "count_by_each_method_among_the_listed_coverages": {"r²SCAN+rVV10": 5, "rev-vdW-DF2": 5, "optB88-vdW": 5, "HSE06-D3(BJ)": 2, "ωB97M-V": 5}}, "values": [{"quantity": "the energy of adding the first molecule", "eV": {"r²SCAN+rVV10": -0.93, "rev-vdW-DF2": -0.86, "optB88-vdW": -1.02, "HSE06-D3(BJ)": -1.02, "ωB97M-V": -0.95}, "agreement": "The slab's 5 methods with dispersion agree on the sign, and span 0.16 eV, or 17% of r²SCAN+rVV10's value."}, {"quantity": "the mean energy of adding a molecule, up to the full layer", "eV": {"r²SCAN+rVV10": -0.51, "rev-vdW-DF2": -0.47, "optB88-vdW": -0.68, "HSE06-D3(BJ)": -0.58, "ωB97M-V": -0.56}, "agreement": "The slab's 5 methods with dispersion agree on the sign, and span 0.21 eV, or 41% of r²SCAN+rVV10's value."}], "structure": {"about": "The full layer as r²SCAN+rVV10 relaxed it, in Å, without the hydrogens on carbon. The vacuum lies along +z.", "cell_in_the_plane": [[12.05, 0.0], [-0.18, 12.04]], "molecules": ["N 10.49 9.37 17.73; C 10.86 10.64 18.17; C 9.90 11.62 18.45; C 10.26 12.88 18.92; C 11.60 13.15 19.12; F 11.96 14.37 19.58; C 12.58 12.21 18.86; C 12.21 10.97 18.37; H 9.49 9.25 17.67; H 10.85 6.95 12.27", "N 12.50 0.82 15.16; C 13.10 1.88 15.86; C 12.50 3.14 15.91; C 13.07 4.16 16.65; C 14.24 3.91 17.34; F 14.80 4.90 18.07; C 14.86 2.68 17.30; C 14.30 1.67 16.54; H 13.01 -0.05 15.24; H 8.34 1.91 15.61", "N 5.50 12.08 17.32; C 6.15 11.41 18.36; C 6.57 10.08 18.23; C 7.20 9.43 19.28; C 7.42 10.10 20.46; F 8.04 9.47 21.48; C 7.02 11.42 20.63; C 6.38 12.06 19.58; H 5.17 12.99 17.58; H 4.82 11.68 12.54", "N 4.51 8.09 15.62; C 4.38 7.99 17.01; C 5.04 6.97 17.71; C 4.96 6.88 19.09; C 4.23 7.83 19.78; F 4.17 7.76 21.12; C 3.57 8.85 19.13; C 3.62 8.91 17.74; H 4.99 7.32 15.19; H 3.34 12.79 13.85", "N 8.59 4.85 17.20; C 8.16 4.88 18.53; C 7.37 3.83 19.03; C 6.94 3.82 20.35; C 7.31 4.86 21.19; F 6.89 4.84 22.47; C 8.09 5.91 20.73; C 8.51 5.91 19.41; H 8.29 4.01 16.71; H 8.52 5.00 12.64"], "atoms_of_the_face_that_they_are_bonded_to": "O 5.66 11.18 12.51; O 8.14 5.83 12.96; O 3.21 12.34 13.00; Si 3.86 9.33 14.63; O 11.30 6.13 12.54; Si 5.56 11.74 15.62; Si 10.90 0.71 14.57; Si 9.36 6.03 16.23; O 7.57 2.52 15.73; Si 11.50 7.99 17.47"}, "notes_on_the_results": {"doubts": ["By r²SCAN+rVV10 this form wouldn't be taken up in 100 s at 100 Pa and then stay for a second, between 100 and 300 °C, so the layer may not form."]}, "run_times": ["search for a layer's packing with the learned potential PET-MAD and D3(BJ), 6 runs (123 to 193 atoms): 577 to 987 s each on 32 vCPUs (AMD EPYC).", "r²SCAN+rVV10 relaxation, with the learned potential PET-MAD choosing the steps, 3 runs (109 to 165 atoms): 23 to 191 s each on 16 vCPUs (AMD EPYC).", "r²SCAN+rVV10 single point, with a search for lower electronic states, 9 runs (109 to 193 atoms): 48 to 457 s each on 16 vCPUs (AMD EPYC, Intel Xeon).", "anneals by molecular dynamics, and relaxations with a learned potential, and not DFT, 6 runs (123 to 193 atoms): 117 to 169 s each on one shared H100.", "r²SCAN+rVV10 start of a relaxation, with the learned potential PET-MAD choosing the steps, 30 runs (123 to 193 atoms): 43 to 505 s each on 16 vCPUs (AMD EPYC, Intel Xeon).", "r²SCAN+rVV10 relaxation of a molecule in the DFT code, with the learned potential PET-MAD choosing the steps (14 atoms): 92 s on 8 vCPUs (Intel Xeon).", "r²SCAN+rVV10 single point of a molecule in the DFT code, with a search for lower electronic states (14 atoms): 164 s on 8 vCPUs (Intel Xeon).", "search for a layer's weakest molecule with the learned potential PET-MAD and D3(BJ) (179 atoms): 255 s on 16 vCPUs (AMD EPYC).", "rev-vdW-DF2 single point, with a search for lower electronic states, 8 runs (109 to 193 atoms): 48 to 207 s each on 16 vCPUs (AMD EPYC, Intel Xeon).", "optB88-vdW single point, with a search for lower electronic states, 8 runs (109 to 193 atoms): 37 to 153 s each on 16 vCPUs (AMD EPYC, Intel Xeon).", "HSE06-D3(BJ) single point, with a search for lower electronic states (109 atoms): 16 s on one H200.", "ωB97M-V single point, with a search for lower electronic states (109 atoms): 35 s on one H200.", "HSE06-D3(BJ) single point, with a search for lower electronic states, 7 runs (123 to 193 atoms): 236 to 737 s each on 16 vCPUs (AMD EPYC, Intel Xeon).", "ωB97M-V single point, with a search for lower electronic states, 7 runs (123 to 193 atoms): 466 to 2,284 s each on 16 vCPUs (AMD EPYC, Intel Xeon).", "rev-vdW-DF2 single point of a molecule in the DFT code, with a search for lower electronic states (14 atoms): 87 s on 8 vCPUs (Intel Xeon).", "optB88-vdW single point of a molecule in the DFT code, with a search for lower electronic states (14 atoms): 72 s on 8 vCPUs (Intel Xeon).", "HSE06-D3(BJ) single point of a molecule in the DFT code, with a search for lower electronic states (14 atoms): 113 s on 8 vCPUs (Intel Xeon).", "ωB97M-V single point of a molecule in the DFT code, with a search for lower electronic states (14 atoms): 200 s on 8 vCPUs (Intel Xeon)."]}